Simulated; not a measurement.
{"fragment": "SiH3SiH2", "formula": "Si2H5", "face": "tetragonal MoSi₂(110)", "about": "Part of a network of reactions for the thermal atomic layer deposition of MoSi2 on itself. The slab was cut from the crystal at rev-vdW-DF2's lattice (a = 3.215, c = 7.867 Å), and is 6.8 Å thick, with its lowest 50% of atoms held and Mo and Si outermost. In rev-vdW-DF2 its surface energy is 8% above that of the lowest face that was tried, (112), at chemical potentials midway between those of the film's equilibria with its two neighbouring solids. In rev-vdW-DF2's tests of this slab with Cl, CO and an adatom, a finer k-mesh than the energies' moved an energy of adsorption by up to 0.005 eV (0.2%), a wider cell (where the site was the same) by 0.007 eV (0.3%), and more held layers by 0.04 eV (2.1%), where the percentages are of those energies' mean size. The film is taken to be this form of the crystal, though it may grow in another, or be amorphous.", "method": "Plane-wave PAW DFT. rev-vdW-DF2 made the structures and vibrations, from starts that learned potentials proposed, and r²SCAN+rVV10, optB88-vdW and RPBE are single points on those structures. optB88-vdW is close kin to rev-vdW-DF2, so their agreement shows little, and RPBE has no dispersion, so it binds large fragments too weakly. A star marks what is adsorbed. Each fragment is alone in its cell on a clean face, where a film that grows is crowded and rough. Energies are electronic, with no zero-point energy unless they say so. The slab is Mo28Si56, with its lowest 42 atoms held, in a cell of 1.25 nm² by 22.5 Å, with a dipole correction. Its k-mesh is 2×2 shifted for structures and 3×3 for energies, which are extrapolated from a Gaussian smearing of 0.2 eV. Each energy had a search for lower electronic states. rev-vdW-DF2's also tested for a magnet, and the other methods have spin only where it found one. Free molecules and solids were relaxed in rev-vdW-DF2 too, in cells and meshes of their own, and each method has one cutoff for them and the slab. Atoms count as bonded within 1.22 times the sum of their covalent radii plus 0.1 Å, and hollows of different stacking aren't told apart. Wavenumbers are with the slab held still, so by the reduced mass the stretch of a bond to one of its atoms is too low, by up to about half where that atom is much the lighter.", "search": "The learned potential PET-MAD relaxed 40 starts, which were made by docking it at random sites. It then tried 16 changes to the lowest. Another learned potential relaxed 96 more starts. DFT relaxed 5 of the proposed structures.", "known_errors": ["Against 9 binding energies of H, O and small molecules on Ru, Rh and Ir, derived from measurements, the mean absolute error was 0.33 eV (29% of the mean size) in rev-vdW-DF2, 0.49 (43%) in r²SCAN+rVV10, 0.33 (29%) in optB88-vdW and 0.29 (25%) in RPBE. In rev-vdW-DF2, all of them were too strong. RPBE's error is mostly that of NH₃ and two alkanes, which it binds too weakly or not at all. In rev-vdW-DF2, 7 differences between them of over 0.2 eV (0.61 on average) were 25% off, and 100% had the right sign. So rev-vdW-DF2 missed our pass mark (0.2 eV and 25%, with differences under 50% off and 85% right in sign). Trends between faces are barely tested. No measured case had a halogen, a precursor or a large ligand, or was on Mo or a compound.", "A random 75 early fragments were searched again, about three times as hard and from another seed. In rev-vdW-DF2 that found a state over 0.1 eV lower (3% of a mean formation energy) in 6 of them, by at most 0.8 eV. The larger ones among them had had about 50 to 65 starts on PET-MAD, where later ones have 112."], "first_starts_that_became_something_else_on_PET-MAD": {"SiH2SiH2* + H*": 3}, "in_rev-vdW-DF2": {"bonded": "Si to 1 Mo and 2 Si; H to 1 Mo (×2); Si to 1 Mo and 1 Si", "bonds_to_the_slab_Å": {"Si1–Si(s)": [2.33, 2.36], "Si1–Mo(s)": [2.59], "H2–Mo(s)": [1.84], "Si4–Mo(s)": [2.51], "Si4–Si(s)": [2.55], "H5–Mo(s)": [1.83]}, "own_bonds_Å": {"Si1–H2": 1.77, "Si1–H3": 1.5, "Si1–Si4": 2.68, "Si4–H5": 1.74, "Si4–H6": 1.5, "Si4–H7": 1.51}, "bader_charge_e": -0.53, "bader_charges_e": {"Si1": 0.69, "H2": -0.47, "H3": -0.59, "Si4": 1.6, "H5": -0.47, "H6": -0.65, "H7": -0.64}, "work_function_eV": {"clean": 4.45, "with_it": 4.45}, "d_band_centre_of_the_bonded_atoms_when_clean_eV": -0.11, "largest_move_of_a_slab_atom_Å": 0.18, "wavenumbers_cm-1": "123 165 186 249 277 332 391 441 458 464 547 624 663 879 884 994 1479 1495 2067 2106 2111", "poses_and_their_eV_above_it_on_the_structures_mesh": [["Si to 1 Mo and 2 Si; H to 1 Mo (×2); Si to 1 Mo and 1 Si", 0.0], ["Si to 1 Mo and 2 Si; H to 1 Mo (×2); Si to 1 Mo and 1 Si", 0.29], ["Si to 1 Mo and 2 Si; H to 1 Mo (×2); Si to 1 Mo and 1 Si", 0.33]], "structure_Å": "Si1 0.00 0.00 1.78; H2 -0.30 -1.74 1.78; H3 -0.39 0.24 3.20; Si4 2.65 -0.08 2.15; H5 4.31 -0.40 1.75; H6 2.79 1.12 3.03; H7 2.37 -1.29 3.02; Si(s) 1.43 0.23 -0.06; Si(s) -1.36 0.75 0.00; Mo(s) -0.39 -1.78 -0.06; Mo(s) 3.88 -0.31 -0.02"}, "run_times": ["a search for a fragment's poses with the learned potential PET-MAD (91 atoms): 212 s on 16 vCPUs (Intel Xeon).", "relaxations with a learned potential, and not DFT (91 atoms): 13 s on one shared H100.", "rev-vdW-DF2 relaxation of a slab, 6 runs (84 to 91 atoms): 23 to 227 s each on 16 vCPUs (AMD EPYC, Intel Xeon).", "rev-vdW-DF2 single point on a slab, with a search for lower electronic states, 3 runs (84 to 91 atoms): 35 to 455 s each on 16 vCPUs (AMD EPYC, Intel Xeon).", "r²SCAN+rVV10 single point on a slab, with a search for lower electronic states, 2 runs (84 to 91 atoms): 223 to 251 s each on 16 vCPUs (Intel Xeon).", "optB88-vdW single point on a slab, with a search for lower electronic states, 2 runs (84 to 91 atoms): 63 to 153 s each on 16 vCPUs (Intel Xeon).", "RPBE single point on a slab, with a search for lower electronic states, 2 runs (84 to 91 atoms): 64 to 101 s each on 16 vCPUs (Intel Xeon).", "rev-vdW-DF2 force constants of an adsorbate by finite differences in the DFT code, 2 runs (91 atoms): 193 to 583 s each on 16 vCPUs (AMD EPYC)."]}